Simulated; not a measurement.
{"formula": "BaMgIn6", "space_group": "P4/mmm", "property": "relaxed structure and formation energy", "method": {"name": "r²SCAN", "program": "dft", "known_error": "On alloys and other crystals with few anions or none in our tests, it missed measured formation enthalpies by 0.05 eV per atom and volumes by 1.5% on average. Its competing phases and elements may have used any of our builds. Put on one zero, their energies agreed within 0.13 meV per atom in nine of ten, but about one magnetic run in fifty ended in another state."}, "notes": ["A learned potential took the relaxation's first steps, and DFT finished it. No distortion of lower symmetry was looked for, except any that an order of spins or orbitals brings, so the crystal may be unstable against one.", "The hull is built from a list of measured and predicted phases of these elements, in the same method. Most of those were relaxed by a learned potential and then loosely by DFT, which in a few left the potential's cell as it was.", "The states at the Fermi level are averaged over about 0.1 eV.", "A label such as In1 counts that element's sites, in the structure's order.", "The formation energy is relative to bcc Ba, hcp Mg and tetragonal In.", "Our list of phases has no other structure of this formula, so none was compared."], "structure": {"cell": {"a": 5.169, "c": 8.684}, "sites": [["Ba", "1a", 0, 0, 0], ["Mg", "1b", 0, 0, 0.5], ["In", "2h", 0.5, 0.5, 0.162], ["In", "4i", 0, 0.5, 0.327]], "relaxed_in": "r²SCAN", "before_relaxation": {"source": "a calculated one from the Alexandria database", "space_group": "P4/mmm", "cell": {"a": 5.206, "c": 8.779}, "sites": [["Ba", "1a", 0, 0, 0], ["Mg", "1b", 0, 0, 0.5], ["In", "2h", 0.5, 0.5, 0.1612], ["In", "4i", 0, 0.5, 0.3265]]}}, "values": {"formation_energy_eV_per_atom": -0.33, "energy_above_hull_meV_per_atom": 30, "cohesive_energy_eV_per_atom": 2.6, "band_gap_eV": 0.0, "states_at_fermi_level_per_eV_per_atom": 0.3, "unenhanced_sommerfeld_coefficient_mJ_per_K2_per_mol_of_atoms": 0.7, "density_g_per_cm3": 6.09, "volume_Å3_per_atom": 29.01, "magnetic_order": "none", "dimensions_of_bonding": 3, "is_polar": false, "nearest_neighbours_Å": {"In–In": 2.81, "Mg–In": 2.99, "Ba–In": 3.84}, "neighbours": {"Ba": "16 In (8 at 3.84 and 8 at 3.92 Å)", "Mg": "8 In at 2.99 Å [cube]", "In1": "5 In (1 at 2.81 and 4 at 2.96 Å) and 4 Ba at 3.92 Å", "In2": "7 In (2 at 2.96, 1 at 3.00 and 4 at 3.66 Å), 2 Mg at 2.99 Å and 2 Ba at 3.84 Å"}, "lowest_mixture_of_other_formulas": [{"formula": "BaIn4", "space_group": "I4/mmm", "share_of_atoms": 0.625, "formation_energy_eV_per_atom": -0.513, "structure_is_from": "the Materials Project"}, {"formula": "Mg2In5", "space_group": "P4/mbm", "share_of_atoms": 0.25, "formation_energy_eV_per_atom": -0.096, "structure_is_by_analogy": true}, {"formula": "Mg3In4", "space_group": "Cmmm", "share_of_atoms": 0.125, "formation_energy_eV_per_atom": -0.123, "structure_is_by_analogy": true}], "energy_above_that_mixture_meV_per_atom": 30}, "notes_on_the_results": {"notes": ["The relaxed crystal is itself among the listed phases, one from Alexandria.", "No moments survive from a start with parallel spins.", "Its electrons could fill whole bands, but these overlap the next by at least 1.43 eV."]}, "run_times": {"relaxation_and_ground_state": ["The learned potential PET-MAD, first guess at the structure, which DFT may not use (8 atoms): 13 s on 4 vCPUs (AMD EPYC).", "r²SCAN single point, 4 runs (8 atoms): from 7 s (150 k-points, light settings) to 13 s (384 k-points) on 4 vCPUs (AMD EPYC), summing to 43 s.", "r²SCAN relaxation (8 atoms, 150 k-points, 5 steps): 15 s on 4 vCPUs (AMD EPYC).", "r²SCAN relaxation (8 atoms, 384 k-points, 4 steps): 10 s on 16 vCPUs (AMD EPYC).", "r²SCAN single point with band energies (8 atoms, 192 k-points, bands at 123 k-points): 7 s on 16 vCPUs (AMD EPYC).", "Together these used 9.3 vCPU-minutes."]}}